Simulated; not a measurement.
{"formula": "Sc3VC4", "space_group": "Immm", "property": "magnetic moments under pressure", "method": {"name": "r²SCAN, from cells of slightly less and more volume with the shape and atoms relaxed, at 0 K", "program": "dft", "known_error": "In our tests of r²SCAN on three strongly magnetic metals, the net moment's fall with pressure was within 12% of the measured one in two of them, but three times too small in YFe₂, and in 29 crystals whose d ln m/d ln V was 1 or more, another meta-GGA found no magnetic order in half, and typically differed by a factor of two in the rest."}, "caution": "Some of these results are doubtful; see the notes after them.", "values": {"log_moment_slope_with_log_volume": 3.85, "hydrostatic_bulk_modulus_GPa": 169}, "structure": {"cell": {"a": 3.433, "b": 4.489, "c": 12.101}, "sites": [["Sc", "2a", 0, 0, 0], ["Sc", "4j", 0.5, 0, 0.3101], ["V", "2c", 0.5, 0.5, 0], ["C", "8l", 0, 0.3377, 0.3748]], "relaxed_in": "r²SCAN", "starting_structure": "a calculated one, made by putting other elements into a structure from the Materials Project or the Crystallography Open Database and relaxing it with the learned potential PET-OMat"}, "ground_state": {"method": "r²SCAN", "program": "dft", "energy_above_hull_meV_per_atom": 54, "magnetic_order": "antiferromagnetic"}, "notes_on_the_results": {"notes": ["With 2% less and more volume (steps of 0.02 in ln V), and the shape and atoms relaxed, in the same magnetic order, the pressure changes by +3.59 and −3.15 GPa, which is a bulk modulus of 169 GPa. Each 1% of volume changes a by 0.37%, b by 0.30% and c by 0.34%.", "The integral of the spin density's size, which is 0.24 μB per atom, changes by −6.75% when squeezed and by +8.64% when stretched, so d ln m/d ln V is 3.85.", "Its elastic constants didn't settle whether the structure is mechanically stable, and these results are for it with its symmetry kept.", "The remaining notes are on the crystal's structure and ground state.", "Only some starts reach its moments, and DFT often gives such a metal moments that the real one lacks, so this one's may not be real."]}, "run_times": {"this_property": ["r²SCAN relaxation in a fixed cell, 9 runs (16 atoms, 525 k-points, spin-polarised): from 91 s (4 steps) to 4.5 min (5 steps) on 16 vCPUs (Intel Xeon), summing to 20 min."]}}